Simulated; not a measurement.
{"formula": "K4PoSe", "space_group": "P4/mmm", "property": "Bader charges", "method": {"name": "r²SCAN+rVV10, with Bader's analysis of the density", "program": "our DFT code", "known_error": "In our tests on over 100 crystals, our DFT code's and VASP's mean charges of an element differed by 0.01 e in the median, and by about 0.3 e at most, in perchlorates, where our DFT code's match a calculation with all the electrons."}, "notes": ["A Bader charge is not an oxidation state: in a salt it's usually smaller, and in an alloy it also counts how the atoms share the space.", "Our own script averages the atoms' charges, and gives any maximum of the density on a bond between two like atoms of a non-metal or metalloid to those atoms.", "The values leave out spin–orbit coupling.", "The remaining notes are on the crystal's structure and ground state.", "Nearly all the compounds of Po from which the hull is built are copies of like elements' compounds, so a missing competing phase is likelier than usual.", "Without spin–orbit coupling, the gap in r²SCAN+rVV10 of a compound of Pb, Bi or Po can be far wider than the real one, as it is in PbTe and Bi₂Te₃.", "With spin–orbit coupling a gap in r²SCAN+rVV10 is usually too narrow, so it needn't be nearer the real one than the gap without."], "structure": {"cell": {"a": 5.609, "c": 8.012}, "sites": [["K", "4i", 0, 0.5, 0.2668], ["Po", "1a", 0, 0, 0], ["Se", "1d", 0.5, 0.5, 0.5]], "relaxed_in": "r²SCAN+rVV10", "starting_structure": "a guess, made by putting other elements into another crystal's structure, with its cell estimated from like compounds, by learned potentials and a fit to DFT's volumes"}, "values": {"mean_charges_e": {"K": 0.77, "Po": -1.51, "Se": -1.57}, "mean_basin_volumes_Å3": {"K": 25.5, "Po": 74.7, "Se": 58.3}}, "ground_state": {"method": "r²SCAN+rVV10", "program": "our DFT code", "energy_above_hull_meV_per_atom": 17, "magnetic_order": "none"}, "notes_on_the_results": {"notes": ["The basins leave out 7% of the cell, where the density is under 0.001 electrons per bohr³."]}, "run_times": {"this_property": ["Our DFT code, r²SCAN+rVV10 single point with Bader charges (6 atoms, 150 k-points): 19 s on 4 vCPUs (Intel Xeon)."]}}